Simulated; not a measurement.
{"formula": "Ag4PoSe", "space_group": "Amm2", "property": "band gap", "method": {"name": "HSE06, without phonons or spin–orbit coupling, but for the values that name the coupling", "program": "dft", "known_error": "In our tests on 80 compounds of Cu or Ag, HSE06 missed the measured gap by 0.35 eV on average, and was usually too narrow."}, "notes": ["HSE06's band edges were sought on its k-mesh, at points where the ground state's bands lie at or near their edges, and where its own levels pointed to a narrower gap. So a place that symmetry doesn't fix is usually taken from those bands, and is only rough.", "The change that spin–orbit coupling makes to the gap is from HSE06 made self-consistent with it.", "Coordinates of k are in the reciprocal axes of the conventional cell.", "The remaining notes are on the crystal's structure and ground state.", "Nearly all the compounds of Po from which the hull is built are copies of like elements' compounds, so a missing competing phase is likelier than usual.", "r²SCAN puts Cu's and Ag's filled d levels too high, so such a compound's gap is typically 0.6 to 1.1 eV too narrow, and can close."], "caution": "Some of these results are doubtful; see the notes after them.", "structure": {"cell": {"a": 6.705, "b": 7.195, "c": 5.825}, "sites": [["Ag", "8f", 0.2748, 0.1977, 0], ["Po", "2a", 0, 0, 0.3132], ["Se", "2b", 0.5, 0, 0.6806]], "relaxed_in": "r²SCAN", "starting_structure": "a guess, made by putting other elements into another crystal's structure, with its cell estimated from like compounds, by learned potentials and a fit to DFT's volumes"}, "values": {"band_gap_eV": 0.07, "gap_type": "indirect", "valence_top_at": "near k = (0.07, 0, 0)", "conduction_bottom_at": "near k = (0, 0.09, 0)", "least_direct_gap_eV": 0.14, "least_direct_gap_at": "near k = (0.02, 0.08, 0)", "band_gap_with_spin_orbit_eV": 0.0}, "ground_state": {"method": "r²SCAN", "program": "dft", "energy_above_hull_meV_per_atom": 43, "band_gap_eV": 0.0, "band_gap_with_spin_orbit_eV": 0.0, "magnetic_order": "none"}, "notes_on_the_results": {"notes": ["At their nearest, the two edges' k-points lie 0.10 Å⁻¹ apart.", "With the coupling, any gap is under 0.05 eV."]}, "run_times": {"this_property": ["HSE06 single point with band energies, 7 runs (6 atoms, 108 k-points): from 25 s (bands at 6 k-points) to 85 s (bands at 7 k-points) on 16 vCPUs, summing to 5.9 min.", "HSE06 single point (6 atoms, 108 k-points): 30 s on 16 vCPUs (Intel Xeon).", "HSE06+SOC single point with band energies (6 atoms, 108 k-points, bands at 4 k-points): 6.6 min on 16 vCPUs (AMD EPYC).", "Together these used 3.5 vCPU-hours."]}}